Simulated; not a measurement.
{"formula": "Ba3PbUS6", "space_group": "R-3c", "property": "electric field gradients and quadrupole couplings", "method": {"name": "r²SCAN+rVV10", "program": "dft", "known_error": "In our tests on 74 crystals, none a known magnet or with a U, 83 quadrupole couplings lay typically 10% from the measured ones, but small ones can be far off, and in four salts with nearly degenerate d orbitals Fe's Mössbauer splittings were mostly 1.6 to 3 times too large."}, "notes": ["The gradients are for atoms at rest. Vzz is the tensor's principal value of largest size. A coupling is the size of eQVzz/h, for the isotope's tabulated quadrupole moment Q (Stone, IAEA, INDC(NDS)-0833, 2021).", "Spin–orbit coupling is left out, which can move the gradients at and beside Pb and U. In our tests it moved some heavy elements' by next to nothing, and Bi's in Bi₂Se₃ by over half.", "We haven't compared a gradient at Pb with measurement, so the known error doesn't cover it.", "The gradients are those of the magnetic state, whose order, uneven filling of the orbitals or slight distortion can give a site a gradient or an asymmetry that the structure's symmetry forbids. Where it makes a site's atoms differ, the largest is given. An NQR line leaves out the hyperfine field of that order, which would split it.", "The remaining notes are on the crystal's structure and ground state.", "A partly filled 5f shell has several states in r²SCAN, and a calculation can end in one that is up to 0.1 eV per atom above the lowest, with another gap and another ranking of the magnetic orders.", "The ground state's moments on uranium are the spins alone, without the orbital moments that spin–orbit coupling brings. The real moments on uranium, and their order, may be quite different, or they may vanish.", "r²SCAN puts the filled 5f levels of uranium too high and the empty ones too low, so the real gap may be much wider than r²SCAN's.", "With spin–orbit coupling a gap in r²SCAN+rVV10 is usually too narrow, so it needn't be nearer the real one than the gap without.", "r²SCAN+rVV10 can choose the wrong magnetic order, or give one to a crystal that really has none."], "caution": "Some of these results are doubtful; see the notes after them.", "structure": {"cell": {"a": 12.245, "c": 14.655}, "sites": [["Ba", "18e", 0.372, 0, 0.25], ["Pb", "6a", 0, 0, 0.25], ["U", "6b", 0, 0, 0], ["S", "36f", 0.0264, 0.1902, 0.3912]], "relaxed_in": "r²SCAN+rVV10", "starting_structure": "a guess, made by putting other elements into another crystal's structure, and relaxing or resizing it with learned potentials"}, "values": {"sites": {"Ba": {"Vzz_1e21_V_per_m2": 4.51, "asymmetry": 0.6, "isotope": "137Ba", "quadrupole_coupling_size_MHz": 25.7, "highest_NQR_line_MHz": 13.6}, "Pb": {"Vzz_1e21_V_per_m2": -19.1, "asymmetry": 0.0}, "U": {"Vzz_1e21_V_per_m2": null}, "S": {"Vzz_1e21_V_per_m2": 3.28, "asymmetry": 0.84, "Vzz_axis": "towards a neighbouring Pb", "isotope": "33S", "quadrupole_coupling_size_MHz": 5.51, "highest_NQR_line_MHz": 3.06}}}, "ground_state": {"method": "r²SCAN+rVV10", "program": "dft", "energy_above_hull_meV_per_atom": 0, "magnetic_order": "antiferromagnetic"}, "notes_on_the_results": {"notes": ["In 10²¹ V/m², Vzz comes out as +6.6 (asymmetry 0.03) at U. That isn't given as a value, since the f shell may be partly filled, and this calculation can't be relied on for which of its orbitals are filled.", "By Löwdin's projections, S's p orbital along the axis of Vzz holds 1.53 electrons, and the two across it 1.59 each on average. These counts move charge from anions to cations, so they compare only between sites with like neighbours, and to about 0.03 electron. In our tests an imbalance of under 0.2 electron followed the gradient poorly.", "Where the asymmetry is near 1, Vzz's sign and axis say little.", "The remaining notes are on the crystal's structure and ground state.", "The ground state's band edges weren't searched for again with spin–orbit coupling, so its gap with that may be too wide."]}, "run_times": {"this_property": ["r²SCAN+rVV10 single point with electric field gradients (44 atoms, 64 k-points, spin-polarised): 6.2 min on 16 vCPUs (Intel Xeon).", "r²SCAN+rVV10 single point (44 atoms, 64 k-points, spin-polarised): 6.6 min on 16 vCPUs (Intel Xeon).", "Together these used 3.4 vCPU-hours."]}}